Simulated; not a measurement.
{"formula": "TiSnO4", "space_group": "Cm", "property": "large polarons", "method": {"name": "r²SCAN, by Fröhlich's model and Feynman's solution of it, from the band masses, the Born charges and the vibrations at Γ", "program": "dft", "known_error": "In our tests on six simple semiconductors and halides, the electrons' coupling lay within 20% of the value that follows from measurements in five (listed by Devreese, arXiv:cond-mat/0004497) and was half of it in CuCl (whose measured phonon we took from memory), and holes, edges of d or f bands and compounds of Pb, Bi or Po weren't tested."}, "notes": ["Spin–orbit coupling is left out. Where an edge is made of the levels of Sn, other than s levels, it can change that carrier's mass severalfold, and the other values change with the mass.", "Masses are in electron masses, at the polar phonons' energy from each band edge, and α is the Fröhlich coupling. The model leaves out short-range forces, which can trap a carrier whatever its α.", "The remaining notes are on the crystal's structure and ground state.", "The gap in r²SCAN is typically 20 to 30% too narrow, by our tests."], "caution": "Some of these results are doubtful; see the notes after them.", "values": {"electron_frohlich_coupling": 2.69, "electron_polaron_binding_meV": 215, "electron_polaron_mass_m_e": 2.7, "hole_frohlich_coupling": 2.89, "hole_polaron_binding_meV": 232, "hole_polaron_mass_m_e": 3.2, "mean_longitudinal_polar_phonon_meV": 77}, "structure": {"cell": {"a": 9.078, "b": 6.603, "c": 7.346, "beta": 112.33}, "sites": [["Ti", "2a", 0, 0, 0], ["Ti", "2a", 0.02, 0, 0.5073], ["Ti", "2a", 0.3414, 0, 0.8175], ["Sn", "2a", 0.343, 0, 0.317], ["Sn", "2a", 0.6761, 0, 0.1499], ["Sn", "2a", 0.6811, 0, 0.6532], ["O", "2a", 0.1153, 0, 0.7772], ["O", "2a", 0.2446, 0, 0.5303], ["O", "2a", 0.4383, 0, 0.1052], ["O", "2a", 0.5667, 0, 0.8463], ["O", "2a", 0.7909, 0, 0.4534], ["O", "2a", 0.9136, 0, 0.1893], ["O", "4b", 0.0144, 0.297, 0.4802], ["O", "4b", 0.1692, 0.1922, 0.1442], ["O", "4b", 0.351, 0.3019, 0.829]], "relaxed_in": "r²SCAN", "starting_structure": "a calculated one from the Materials Project"}, "ground_state": {"method": "r²SCAN", "program": "dft", "energy_above_hull_meV_per_atom": 34, "magnetic_order": "none"}, "notes_on_the_results": {"notes": ["ε∞ is 5.13 and ε₀ is 35.3, and 1/ε∞ − 1/ε₀, as a mean over directions, is 0.164. The longitudinal polar modes that screen most lie between 48 and 99 meV.", "Electrons, at Γ: the conductivity mass is 1.6, and α uses ⟨√m⟩² = 1.4. Summed over the polar modes, α is 2.69, and with a mean phonon of 77 meV the length √(ħ/2mω) is 5.9 Å. That is only a few atomic spacings, so the model's values are rough, and the carrier may well trap itself and hop. The polaron is bound by 215 meV, and its mass is 2.7.", "Holes, at Γ: the conductivity mass is 1.7, and α uses ⟨√m⟩² = 1.7. Summed over the polar modes, α is 2.89, and with a mean phonon of 77 meV the length √(ħ/2mω) is 5.4 Å. The polaron is bound by 232 meV, and its mass is 3.2. So heavy a carrier, with so short a length, may really be a small polaron, which this model doesn't describe.", "Each band within 0.12 eV of an edge is calculated out to 0.4 Å⁻¹ from it, and interpolated smoothly between the calculated directions. The conductivity mass is from the carriers' mean squared speed in those bands, by Boltzmann's weights. Their kT is set to two fifths of the phonons' energy, so that a parabolic band's current would be carried at that energy.", "For the coupling and the range of masses, a band is taken as a parabola in each direction, which understates α and the polaron's mass where it flattens further out. Where it doesn't reach the phonons' energy, the parabola is fitted where it comes nearest to that, and is rough. In the coupling, a split-off band counts by its Boltzmann factor at 300 K, or is left out if it's over 0.04 eV away and flat in some direction. A polaron's mass is the conductivity mass times the factor that Feynman's whole solution gives for the ellipsoid that best fits its band.", "The remaining notes are on the crystal's structure and ground state.", "Another structure of this formula, one from the Materials Project in space group Cmmm, lies 9 meV per atom below the crystal."]}, "run_times": {"this_property": ["r²SCAN DFPT Γ-point phonons, permittivity and Born charges with their ground state (18 atoms, 75 k-points, further k-points of its own for the field's response): 65 s on 16 vCPUs (AMD EPYC).", "r²SCAN single point with band energies (18 atoms, 48 k-points, bands at 105 k-points): 17 s on 16 vCPUs (AMD EPYC).", "Together these used 22 vCPU-minutes."]}}